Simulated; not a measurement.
{"formula": "Sr4MgTi3O12", "space_group": "Im-3m", "property": "magnetic ordering temperature, exchange couplings and magnons", "method": {"name": "r²SCAN linear response, with a classical Monte Carlo", "program": "The DFT code and UppASD 6.0.2"}, "notes": ["These values belong to the calculated collinear order, which may well not be the real one, and another order would have others.", "The spins are turned slightly, with all the electrons free to relax, and the energy is mapped on E = −Σ J e·e over pairs of unit vectors, so a positive J favours parallel spins.", "The Curie–Weiss temperature is much rougher than an ordering temperature, and can have the wrong sign where couplings compete.", "A coupling's neighbours are the number of such pairs that an atom of its first site has, on average.", "An element's sites are numbered as they come in the structure.", "The remaining notes are on the crystal's structure and ground state.", "r²SCAN can give a metal moments that are too large, or that the real one lacks, and can choose the wrong order."], "caution": "Some of these results are doubtful; see the notes after them.", "structure": {"cell": {"a": 7.869}, "sites": [["Sr", "8c", 0.25, 0.25, 0.25], ["Mg", "2a", 0, 0, 0], ["Ti", "6b", 0, 0.5, 0.5], ["O", "12d", 0.25, 0, 0.5], ["O", "12e", 0.2584, 0, 0]], "relaxed_in": "r²SCAN", "starting_structure": "a calculated one from the Alexandria database"}, "values": {"curie_temperature_K": 125, "mean_field_temperature_K": 177, "curie_weiss_temperature_K": 173, "model_keeps_the_order": true, "magnon_bandwidth_meV": 929, "mean_spins_with_what_they_induce_μB": {"O1": 0.14, "O2": 0.19}, "chief_couplings": [{"pair": "O1–O2", "distance_Å": 2.74, "neighbours": 4, "J_meV": 5.76}, {"pair": "O1–O2", "distance_Å": 3.93, "neighbours": 4, "J_meV": 2.19}, {"pair": "O1–O2", "distance_Å": 4.85, "neighbours": 8, "J_meV": -1.14}, {"pair": "O1–O2", "distance_Å": 5.61, "neighbours": 4, "J_meV": 1.95}, {"pair": "O1–O1", "distance_Å": 2.78, "neighbours": 4, "J_meV": 2.9}, {"pair": "O1–O1", "distance_Å": 3.93, "neighbours": 2, "J_meV": 2.35}, {"pair": "O2–O2", "distance_Å": 2.88, "neighbours": 4, "J_meV": 4.81}, {"pair": "O2–O2", "distance_Å": 3.8, "neighbours": 1, "J_meV": 0.46}, {"pair": "O2–O2", "distance_Å": 4.07, "neighbours": 1, "J_meV": 2.46}]}, "ground_state": {"method": "r²SCAN", "program": "dft", "energy_above_hull_meV_per_atom": 81, "magnetic_order": "ferromagnetic", "kind_of_order_is_decided_in_this_method": false}, "notes_on_the_results": {"notes": ["No d or f shell in it has a moment of over 0.25 μB, so the model takes the atoms with the largest moments for its spins. Such moments needn't act as rigid spins, so its temperatures may be far off.", "An oxide or a halide without a gap is often a false metal, whose couplings can be far from the real crystal's.", "In this calculation it is a metal.", "All of one atom's couplings add up to: O1 +44.3, O2 +47.3 meV. The model fades them out between 12 and 24 Å, and each sum is of the faded ones, though the chief couplings are given whole.", "In the model this order is stable against every small turn, so no spiral, canting or other order lies lower.", "Moments this small change their size as they turn, which the model leaves out, so the temperatures may be wrong by a factor of two or more. Couplings that oppose this order cancel 42% of those that favour it. The Monte Carlo's figure is sensitive to errors in that share.", "The magnons are from linear spin-wave theory without anisotropy, and the stiffness D of ħω = Dq² is 444 meV Å². That is an exchange stiffness A of 1.4 pJ/m. But the long waves depend too much on distant couplings for that to be given as a value. The higher magnons would be broadened by the electrons' spin flips. The model holds these small moments at a fixed size, so its magnons may be far off.", "The response is on a k-mesh of 512 points, with a smearing of 0.1 eV.", "A metal's distant couplings converge slowly. In our test on 142 metals of up to 16 atoms, by the force theorem, a k-mesh 1.5 times as fine, with the couplings faded out by 36 Å, changed the mean-field temperature by a median 1%. It changed those stiffnesses and magnon speeds that we would give as values by a median 3%, and one in ten by over 14%, and it reversed the order's stability against small turns in 9 of the metals.", "The remaining notes are on the crystal's structure and ground state.", "The magnetic order is undecided, since a rougher run with opposed spins, which are slight within the atomic spheres, ended near or below parallel spins and wasn't followed up.", "The ground state's Fermi level lies about 0.4 eV below a gap of about 2.8 eV, with 2 holes between them for every 20 atoms. The crystal's carriers and moments are those of holes in its anions' p bands. A functional without exact exchange spreads such holes too far, and so can a hybrid on the same symmetric structure. A real crystal would probably trap them, on single anions or in bonds between two, and not be a magnetic metal."]}, "run_times": {"this_property": ["r²SCAN single point (20 atoms, 4×4×4 k-mesh, spin-polarised, light settings): 7 s on 4 vCPUs (AMD EPYC).", "r²SCAN single point with exchange couplings (20 atoms, 8×8×8 k-mesh, spin-polarised): 13 min on 8 vCPUs (Intel Xeon).", "UppASD, classical Heisenberg Monte Carlo temperature scan with the model's ground state and spin waves (12 spins and 17,112 couplings per cell, supercells of some thousands of spins): 6.8 min on 4 vCPUs (AMD EPYC).", "Together these used 2.2 vCPU-hours."]}}